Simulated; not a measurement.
{"formula": "LaCuBr4", "space_group": "C2/c", "property": "band gap", "method": {"name": "HSE06, without phonons or spin–orbit coupling, but for the values that name the coupling", "program": "dft", "known_error": "In our tests on 80 compounds of Cu or Ag, HSE06 missed the measured gap by 0.35 eV on average, and was usually too narrow."}, "notes": ["HSE06's band edges were sought on its k-mesh, at points where the ground state's bands lie at or near their edges, and where its own levels pointed to a narrower gap. So a place that symmetry doesn't fix is usually taken from those bands, and is only rough.", "Coordinates of k are in the reciprocal axes of the conventional cell.", "The remaining notes are on the crystal's structure and ground state.", "r²SCAN binds monovalent Cu in halides too weakly against divalent Cu and the metal, by 0.3 to 0.5 eV for each Cu atom in our tests against measurement. So it makes the real CuCl, CuBr and CuI unstable, and halides with less Cu too stable."], "structure": {"cell": {"a": 8.178, "b": 12.959, "c": 7.753, "beta": 121.59}, "sites": [["La", "4e", 0, 0.1271, 0.25], ["Cu", "4e", 0, 0.8605, 0.25], ["Br", "8f", 0.0976, 0.2716, 0.5885], ["Br", "8f", 0.2321, 0.0392, 0.0365]], "relaxed_in": "r²SCAN+rVV10", "starting_structure": "a calculated one from the Alexandria database"}, "values": {"band_gap_eV": 3.95, "gap_type": "indirect, but nearly direct", "valence_top_at": "Γ", "conduction_bottom_at": "near k = (0, 0.27, 0)", "least_direct_gap_eV": 3.98, "least_direct_gap_at": "near k = (0, 0.27, 0)", "band_gap_with_spin_orbit_eV": 3.87}, "ground_state": {"method": "r²SCAN+rVV10", "program": "dft", "energy_above_hull_meV_per_atom": 46, "band_gap_eV": 2.44, "magnetic_order": "none"}, "notes_on_the_results": {"notes": ["At their nearest, the two edges' k-points lie 0.13 Å⁻¹ apart.", "The gap with spin–orbit coupling is HSE06's, less the 0.08 eV that the coupling takes from the gap in r²SCAN on this structure."]}, "run_times": {"this_property": ["HSE06 single point with band energies, 2 runs (12 atoms, 3×3×3 k-mesh): 23 s (bands at 1 k-point) and 30 s (bands at 7 k-points) on 16 vCPUs (Intel Xeon).", "r²SCAN single point, 2 runs (12 atoms): 9 s (3×3×3 k-mesh) and 24 s (108 k-points) on 4 vCPUs (Intel Xeon).", "r²SCAN single point with band energies (12 atoms, 3×3×3 k-mesh, bands at 86 k-points): 15 s on 16 vCPUs (Intel Xeon).", "r²SCAN single point with band energies (12 atoms, 3×3×3 k-mesh, bands at 5 k-points): 10 s on 4 vCPUs (Intel Xeon).", "r²SCAN+SOC single point with band energies (12 atoms, 3×3×3 k-mesh, with a search for the band edges over many further k-points): 19 s on 16 vCPUs (Intel Xeon).", "Together these used 26 vCPU-minutes.", "Of these, the runs added for a study of the band edges with spin–orbit coupling (methods run: r²SCAN, r²SCAN+SOC) used 12 vCPU-minutes.", "A calculation may also rest on runs that weren't added for it."]}}